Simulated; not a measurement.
{"formula": "CaCeO2Te", "space_group": "I4mm", "property": "orbital make-up of the electronic states", "method": {"name": "r²SCAN, with Löwdin's projections of the states", "program": "our DFT code", "known_error": "In our tests on 61 crystals, our DFT code and VASP agreed within 0.05 eV on a centre and 1 point on a share nine times in ten, but another choice of orbitals often changes a share by 10 to 60% of itself, and typically moves a centre by 0.1 eV, or by 0.3 for an early metal's d and 0.7 for a metal's p."}, "notes": ["Our DFT code projects the states on free atoms' orbitals, made orthogonal by Löwdin's method, and our own script averages over energy, so counts and shares are approximate.", "A shell's centre is the mean energy of the middle 80% of its filled states, over all its element's atoms, and its marks are the means around their 10% and 90% points. Its count includes its share of the bonds, so a formally empty shell has one too.", "What a shell has below the lowest energy that is counted, as in the 2s bands of N, O and F, is left out, so its count can be short.", "Energies are from the valence-band top, and states are counted down to −12 eV, or −17 for Te 5s. A shell may have gaps between its marks, so its centre is a mean and needn't be a level. Weight in a distant band can pull a mark far out, and the centre too.", "The shares of the highest filled and the lowest empty state are means over any states that are degenerate with them. Those within 0.3 eV can differ, since a flatter band nearby can outweigh that state.", "The rest of the states lies in shells that aren't named, such as most elements' outer s, or in no orbital, as between the atoms. Most metals' empty p shells aren't projected on, so their neighbours' counts and shares take in part of that weight.", "The empty d shell of Ca is projected on for the shares, and not for the counts.", "The d shells of Ca and Ce are wide enough to take in part of the neighbours' states, so their weight in the filled states can be too high.", "These states are calculated without spin–orbit coupling, which would split Ce 4f and Te 5p.", "The remaining notes are on the crystal's structure and ground state.", "With spin–orbit coupling a gap in r²SCAN is usually too narrow, so it needn't be nearer the real one than the gap without."], "values": {"filled_shells": {"Ce 5d": {"electrons_per_atom": 1.6, "centre_eV": -3.82, "lower_mark_eV": -6.2, "upper_mark_eV": -1.6}, "Ce 4f": {"electrons_per_atom": 1.0, "centre_eV": -2.12, "lower_mark_eV": -4.1, "upper_mark_eV": -0.2}, "O 2p": {"electrons_per_atom": 4.8, "centre_eV": -3.53, "lower_mark_eV": -4.5, "upper_mark_eV": -2.4}, "Te 5s": {"electrons_per_atom": 1.8, "centre_eV": -10.16, "lower_mark_eV": -10.5, "upper_mark_eV": -9.3}, "Te 5p": {"electrons_per_atom": 4.8, "centre_eV": -1.58, "lower_mark_eV": -3.1, "upper_mark_eV": -0.4}}, "shares_within_0.3_eV_of_the_valence_band_top_percent": {"Te 5p": 66, "Ce 4f": 23, "Ce 5d": 5, "O 2p": 2, "Ca 3d": 2, "the rest": 1}, "shares_within_0.3_eV_of_the_conduction_band_bottom_percent": {"Ce 4f": 95, "Te 5p": 2, "Ce 5d": 1, "O 2p": 1, "the rest": 1}, "shares_of_the_highest_filled_state_percent": {"Te 5p": 61, "Ce 4f": 30, "Ce 5d": 4, "O 2p": 3, "Ca 3d": 1, "the rest": 1}, "shares_of_the_lowest_empty_state_percent": {"Ce 4f": 96, "Ce 5d": 2, "the rest": 1}}, "structure": {"cell": {"a": 3.974, "c": 12.633}, "sites": [["Ca", "2a", 0, 0, 0], ["Ce", "2a", 0, 0, 0.3263], ["O", "4b", 0, 0.5, 0.4049], ["Te", "2a", 0, 0, 0.6653]], "relaxed_in": "r²SCAN", "starting_structure": "a calculated one from the Alexandria database"}, "ground_state": {"method": "r²SCAN", "program": "our DFT code", "energy_above_hull_meV_per_atom": 24, "magnetic_order": "none"}, "notes_on_the_results": {"notes": ["The remaining notes are on the crystal's structure and ground state.", "At its size, the gap in r²SCAN is typically 20 to 40% too narrow, by our tests, and can be under half the real one."]}, "run_times": {"this_property": ["Our DFT code, r²SCAN single point with density of states, 2 runs (5 atoms, 8×8×8 k-mesh, 15×15×15 k-mesh for the density of states): 66 to 93 s each on 4 vCPUs (Intel Xeon).", "Of these, the runs added for the analysis of the shells (methods run: r²SCAN) used 6.2 vCPU-minutes.", "Of these, the runs added for the analysis of the band edges (methods run: r²SCAN) used 4.4 vCPU-minutes.", "A calculation may also rest on runs that weren't added for it."]}}